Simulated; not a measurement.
{"formula": "K3Ac2ScS6", "space_group": "C2/m", "property": "relaxed structure and formation energy", "method": {"name": "r²SCAN+rVV10", "program": "dft", "known_error": "On compounds with a large volume per atom in our tests, it missed measured formation enthalpies by 0.06 eV per atom and volumes by 1.7% on average."}, "notes": ["A learned potential took the relaxation's first steps, and DFT finished it. No distortion of lower symmetry was looked for, except any that an order of spins or orbitals brings, so the crystal may be unstable against one.", "The values with spin–orbit coupling rest on a further run, with no atom moved. All the others leave it out.", "The hull is built from a list of measured and predicted phases of these elements, in the same method. Most of those were relaxed by a learned potential and then loosely by DFT, which in a few left the potential's cell as it was.", "In our tests the cohesive energies of 22 transition metals missed by 0.4 eV per atom on average, and a compound carries its elements' errors in proportion.", "A label such as K1 counts that element's sites, in the structure's order.", "The formation energy is relative to bcc K, hcp Sc (ferromagnetic in r²SCAN+rVV10, unlike the real metal; the moments lower that metal by about 40 meV per Sc atom), fcc Ac and orthorhombic S₈.", "Our list of phases has no other structure of this formula, so none was compared.", "Actinium has no stable isotope, so this crystal is radioactive.", "The gap in r²SCAN+rVV10 is typically 20 to 30% too narrow, by our tests."], "structure": {"cell": {"a": 7.307, "b": 12.66, "c": 7.684, "beta": 108.58}, "sites": [["K", "2a", 0, 0, 0], ["K", "4g", 0, 0.3327, 0], ["Sc", "2d", 0, 0.5, 0.5], ["Ac", "4h", 0, 0.1665, 0.5], ["S", "4i", 0.2679, 0, 0.7072], ["S", "8j", 0.2209, 0.3488, 0.7089]], "relaxed_in": "r²SCAN+rVV10", "before_relaxation": {"source": "a calculated one from the Alexandria database", "space_group": "C2/m", "cell": {"a": 7.348, "b": 12.732, "c": 7.8, "beta": 108.4}, "sites": [["K", "2a", 0, 0, 0], ["K", "4g", 0, 0.3345, 0], ["Sc", "2d", 0, 0.5, 0.5], ["Ac", "4h", 0, 0.1667, 0.5], ["S", "4i", 0.2659, 0, 0.7031], ["S", "8j", 0.2201, 0.3485, 0.7057]]}}, "values": {"formation_energy_eV_per_atom": -2.104, "energy_above_hull_meV_per_atom": 43, "cohesive_energy_eV_per_atom": 4.86, "band_gap_eV": 2.77, "gap_is_direct": false, "least_direct_gap_eV": 2.92, "density_g_per_cm3": 3.99, "volume_Å3_per_atom": 28.07, "magnetic_order": "none", "formation_energy_with_spin_orbit_eV_per_atom": -2.103, "band_gap_with_spin_orbit_eV": 2.71, "least_direct_gap_with_spin_orbit_eV": 2.85, "dimensions_of_bonding": 3, "is_polar": false, "nearest_neighbours_Å": {"Sc–S": 2.67, "Ac–S": 2.97, "K–S": 3.15}, "neighbours": {"K1": "6 S (4 at 3.15 and 2 at 3.42 Å) [KS₆ octahedron, angles 75 to 105°]", "K2": "6 S (2 at 3.15, 2 at 3.16 and 2 at 3.40 Å) [KS₆ octahedron, angles 74 to 100°]", "Sc": "6 S (2 at 2.67 and 4 at 2.68 Å) [ScS₆ octahedron]", "Ac": "6 S (2 at 2.97 and 4 at 2.98 Å) [AcS₆ octahedron, angles 78 to 96°]", "S1": "1 Sc at 2.67 Å, 2 Ac at 2.97 Å and 3 K (2 at 3.16 and 1 at 3.42 Å)", "S2": "1 Sc at 2.68 Å, 2 Ac at 2.98 Å and 3 K (2 at 3.15 and 1 at 3.40 Å)"}, "lowest_mixture_of_other_formulas": [{"formula": "KAcS2", "space_group": "R-3m", "share_of_atoms": 0.667, "formation_energy_eV_per_atom": -2.193, "structure_is_by_analogy": true}, {"formula": "KScS2", "space_group": "R-3m", "share_of_atoms": 0.333, "formation_energy_eV_per_atom": -2.056}], "energy_above_that_mixture_meV_per_atom": 43}, "notes_on_the_results": {"notes": ["Through its 6 S, Sc shares edges with 6 Ac. Through its 6 S, Ac shares edges with 3 Sc and 3 Ac. That count leaves out K.", "No moments survive from a start with parallel spins.", "The band gap is indirect, from Γ to the zone-boundary point k = (0, 1, 0). The least direct gap lies at the zone-boundary point k = (0, 1, 0). Here k is in the reciprocal axes of the conventional cell."]}, "run_times": {"relaxation_and_ground_state": ["The learned potential PET-MAD, first guess at the structure, which DFT may not use (12 atoms): 12 s on 4 vCPUs (AMD EPYC).", "r²SCAN+rVV10 single point, 2 runs (12 atoms): 38 s (3×3×3 k-mesh) and 2.0 min (30 k-points, spin-polarised) on 4 vCPUs (Intel Xeon).", "r²SCAN+rVV10 single point (12 atoms, 5×5×5 k-mesh): 15 s on 16 vCPUs (Intel Xeon).", "r²SCAN+rVV10 relaxation (12 atoms, 30 k-points, 5 steps): 39 s on 16 vCPUs (Intel Xeon).", "r²SCAN+rVV10 single point with band energies (12 atoms, 30 k-points, bands at 77 k-points): 23 s on 16 vCPUs (Intel Xeon).", "r²SCAN+rVV10 single point with band energies (12 atoms, 30 k-points, bands at 18 k-points): 55 s on 4 vCPUs (Intel Xeon).", "r²SCAN+rVV10+SOC single point with band energies (12 atoms, 3×3×3 k-mesh, bands at 11 k-points): 61 s on 16 vCPUs (Intel Xeon).", "Together these used 52 vCPU-minutes."]}}